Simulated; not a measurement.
{"formula": "Cs2Ba2USe6", "space_group": "C2/m", "property": "orbital make-up of the electronic states", "method": {"name": "r²SCAN+rVV10, with Löwdin's projections of the states", "program": "our DFT code", "known_error": "In our tests on 61 crystals, our DFT code and VASP agreed within 0.05 eV on a centre and 1 point on a share nine times in ten, but another choice of orbitals often changes a share by 10 to 60% of itself, and typically moves a centre by 0.1 eV, or by 0.3 for an early metal's d and 0.7 for a metal's p."}, "notes": ["Our DFT code projects the states on free atoms' orbitals, made orthogonal by Löwdin's method, and our own script averages over energy, so counts and shares are approximate.", "A shell's centre is the mean energy of the middle 80% of its filled states, over all its element's atoms, and its marks are the means around their 10% and 90% points. Its count includes its share of the bonds, so a formally empty shell has one too.", "Energies are from the valence-band top, and states are counted down to −12 eV, or −17 for Cs 5p, Ba 5p, U 6d and Se 4p. A shell may have gaps between its marks, so its centre is a mean and needn't be a level. Weight in a distant band can pull a mark far out, and the centre too.", "In reality the 5f states of U are much changed by spin–orbit coupling and by correlation, which are left out, so their figures are only a rough guide.", "The shares of the highest filled and the lowest empty state are means over any states that are degenerate with them. Those within 0.3 eV can differ, since a flatter band nearby can outweigh that state.", "The rest of the states lies in shells that aren't named, such as most elements' outer s, or in no orbital, as between the atoms. Most metals' empty p shells aren't projected on, so their neighbours' counts and shares take in part of that weight.", "The empty d shell of Ba is projected on for the shares, and not for the counts.", "The empty d shell of Cs isn't projected on, so the other atoms' shares take in part of that weight.", "The d shells of Ba and U are wide enough to take in part of the neighbours' states, so their weight in the filled states can be too high.", "These states are calculated without spin–orbit coupling, which would split Ba 5p, Cs 5p and Se 4p.", "The remaining notes are on the crystal's structure and ground state.", "With spin–orbit coupling a gap in r²SCAN+rVV10 is usually too narrow, so it needn't be nearer the real one than the gap without."], "caution": "The crystal's structure or ground state is in some doubt; see the notes after the results.", "values": {"filled_shells": {"Cs 5p": {"electrons_per_atom": 6.0, "centre_eV": -8.05, "lower_mark_eV": -8.3, "upper_mark_eV": -7.9}, "Ba 5p": {"electrons_per_atom": 6.0, "centre_eV": -12.18, "lower_mark_eV": -12.7, "upper_mark_eV": -11.0}, "U 6d": {"electrons_per_atom": 2.9, "centre_eV": null, "lower_mark_eV": null, "upper_mark_eV": -1.8}, "U 5f": {"electrons_per_atom": 2.8, "centre_eV": -0.9, "lower_mark_eV": -1.3, "upper_mark_eV": -0.7}, "Se 4p": {"electrons_per_atom": 4.8, "centre_eV": -1.27, "lower_mark_eV": -2.3, "upper_mark_eV": -0.3}}, "shares_within_0.3_eV_of_the_valence_band_top_percent": {"Se 4p": 93, "Ba 5d": 3, "U 5f": 1, "the rest": 3}, "shares_within_0.3_eV_of_the_conduction_band_bottom_percent": {"U 5f": 99, "Ba 5d": 1}, "shares_of_the_highest_filled_state_percent": {"Se 4p": 97, "the rest": 3}, "shares_of_the_lowest_empty_state_percent": {"U 5f": 99, "Ba 5d": 1}}, "structure": {"cell": {"a": 7.98, "b": 13.345, "c": 8.664, "beta": 108.44}, "sites": [["Cs", "4g", 0, 0.1809, 0], ["Ba", "4h", 0, 0.3367, 0.5], ["U", "2c", 0, 0, 0.5], ["Se", "4i", 0.2077, 0, 0.3069], ["Se", "8j", 0.2075, 0.1425, 0.6901]], "relaxed_in": "r²SCAN+rVV10", "starting_structure": "a calculated one from the Alexandria database"}, "ground_state": {"method": "r²SCAN+rVV10", "program": "our DFT code", "energy_above_hull_meV_per_atom": 72, "magnetic_order": "none"}, "notes_on_the_results": {"notes": ["Part of U 6d lies far down, among the s bands, which pull its lower mark down to −11.6 eV, and can pull its centre too, which comes out at −3.52 eV, so neither is given as a value.", "The highest energy at which Cs 5p holds most of the states is −7.87 eV, and the next band begins 5.25 eV above that. The highest energy at which Ba 5p holds most of the states is −12.02 eV, and the next band begins 0.05 eV above that.", "The remaining notes are on the crystal's structure and ground state.", "At its size, the gap in r²SCAN+rVV10 is typically 20 to 40% too narrow, by our tests, and can be under half the real one."]}, "run_times": {"this_property": ["Our DFT code, r²SCAN+rVV10 single point with density of states, 2 runs (11 atoms, 100 k-points, 567-point k-mesh for the density of states): 36 s to 1.7 min each on 16 vCPUs.", "Of these, the runs added for the analysis of the shells (methods run: r²SCAN+rVV10) used 27 vCPU-minutes.", "Of these, the runs added for the analysis of the band edges (methods run: r²SCAN+rVV10) used 9.6 vCPU-minutes.", "A calculation may also rest on runs that weren't added for it."]}}